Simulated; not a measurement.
{"formula": "KAsSe2", "space_group": "Cc", "property": "refractive index and optical absorption", "method": {"name": "r²SCAN+rVV10 by independent particles, moved to HSE06's gap, without excitons, local fields, phonons or spin–orbit coupling", "program": "dft", "known_error": "In our tests on 54 crystals with direct gaps over 1.2 eV, it missed the refractive index measured below the gap by 3% on average, while Abbe numbers were about a quarter too high, and absorption near the edge was often only half the measured."}, "notes": ["The onsets share the error of HSE06's gap. In our tests on 150 semiconductors to which it gave 1 to 4 eV, HSE06 missed the measured gap by 0.3 eV on average, and was up to about 1 eV too narrow in ionic ones.", "Coordinates of k are in the reciprocal axes of the conventional cell.", "The remaining notes are on the crystal's structure and ground state.", "The gap in r²SCAN+rVV10 is typically 20 to 30% too narrow, by our tests."], "caution": "Some of these results are doubtful; see the notes after them.", "structure": {"cell": {"a": 7.725, "b": 10.443, "c": 12.548, "beta": 106.95}, "sites": [["K", "4a", 0, 0.0304, 0], ["K", "4a", 0.205, 0.2778, 0.7652], ["As", "4a", 0.1005, 0.4086, 0.092], ["As", "4a", 0.2771, 0.1775, 0.3233], ["Se", "4a", 0.0565, 0.0242, 0.2613], ["Se", "4a", 0.106, 0.3786, 0.2885], ["Se", "4a", 0.3022, 0.2615, 0.0567], ["Se", "4a", 0.3045, 0.1973, 0.5234]], "relaxed_in": "r²SCAN+rVV10", "starting_structure": "a measured one from the Crystallography Open Database"}, "values": {"refractive_index_at_long_wavelengths": 2.39, "electronic_permittivity": 5.71, "refractive_index_at_589_nm": 2.65, "refractive_index_at_589_nm_by_polarisation": {"along b": 2.55, "at 18° from a": 2.55, "at 35° from c": 2.83}, "birefringence_at_long_wavelengths": 0.203, "birefringence_at_589_nm": 0.278, "abbe_number": null, "onset_of_direct_absorption_at_1_per_μm_eV": 2.42, "onset_above_band_gap_eV": 0.12, "onset_of_direct_absorption_at_10_per_μm_eV": 2.84, "direct_absorption_at_589_nm_per_μm": 0, "efficiency_of_an_ideal_solar_cell_0.5_μm_thick_by_direct_absorption_percent": 13.1}, "ground_state": {"method": "r²SCAN+rVV10", "program": "dft", "energy_above_hull_meV_per_atom": 0, "magnetic_order": "none"}, "notes_on_the_results": {"notes": ["Every transition is moved up by 0.52 eV, which makes the least direct gap 2.39 eV, as in HSE06. The band gap in HSE06 is 2.29 eV, and without phonons nothing is absorbed between the two.", "The transition across r²SCAN+rVV10's least direct gap, at a point near k = (0.05, 1, 0.18), is weak: its Kane energy 2|p|²/m is 0.35 eV, as a mean over polarisations. That is summed over the 2 transitions within about 0.03 eV of the lowest. The first transition at that point whose mean Kane energy is 1 eV or more lies 0.91 eV higher.", "The polarisations' onsets lie close together: their spread, from where one reaches 1 per μm to where all do, is 0.08 eV.", "Up to 9 eV, the mean ε₂, smoothed, has peaks of 6.1 at 3.7 eV, 6.1 at 4.9 eV and 6.5 at 7.5 eV.", "The mean index rises by 0.3459 from 656 to 486 nm, for an Abbe number of 4.8, which doesn't count, since the crystal absorbs at or near those wavelengths.", "Sunlight (AM1.5G) offers 9.0 mA/cm² above the band gap of 2.29 eV, of which a film 500 nm thick on a mirror, with no reflection at its front, absorbs 7.1 by direct transitions. With only the radiative loss of a perfect absorber with that gap, a film's efficiency would be 13.1%.", "Spin–orbit coupling, which is left out, narrows the band gap by 0.08 eV, and may move the onsets by as much."]}, "run_times": {"this_property": ["HSE06 single point with band energies (16 atoms, 30 k-points, bands at 7 k-points): 57 s on 32 vCPUs (AMD EPYC).", "r²SCAN+rVV10 single point with independent-particle optics (16 atoms, 45 k-points, 85 empty bands): 21 min on 4 vCPUs (AMD EPYC).", "r²SCAN+rVV10 single point with independent-particle optics (16 atoms, 45 k-points, 1 k-point for the optics, 31 empty bands): 33 s on 16 vCPUs (AMD EPYC).", "Together these used 2.1 vCPU-hours."]}}